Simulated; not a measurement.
{"formula": "TlSrGaF6", "space_group": "P312", "property": "spin–orbit splittings at the band edges", "method": {"name": "r²SCAN with spin–orbit coupling", "program": "dft", "known_error": "In our tests on 11 semiconductors with no atom heavier than tellurium, r²SCAN's split-off energies were typically 5% under the measured ones (in Carrier and Wei, arXiv:cond-mat/0403409), while its gaps are usually too narrow, and its spin splittings have had only one test against measurement (Sakano et al., arXiv:1205.3005)."}, "notes": ["The bands, and so the gap, were made self-consistent with spin–orbit coupling, with no atom moved.", "Coordinates of k are in the reciprocal axes of the conventional cell.", "The remaining notes are on the crystal's structure and ground state.", "Without spin–orbit coupling, the gap in r²SCAN of a halide of Tl or Pb is typically about 10% too narrow.", "With spin–orbit coupling a gap in r²SCAN is usually too narrow, so it needn't be nearer the real one than the gap without."], "values": {"r²SCAN_gap_without_the_coupling_eV": 5.39, "r²SCAN_gap_with_the_coupling_eV": 5.17, "valence_top_at": "near k = (0.67, −0.33, 0.21)", "conduction_bottom_at": "near k = (0.02, 0, 0.5)", "valence_spin_splitting_meV": 1, "conduction_spin_splitting_meV": 7, "conduction_spin_splitting_coefficient_α_eV_Å": 0.13}, "structure": {"cell": {"a": 5.923, "c": 5.522}, "sites": [["Tl", "1a", 0, 0, 0], ["Sr", "1d", "1/3", "2/3", 0.5], ["Ga", "1f", "2/3", "1/3", 0.5], ["F", "6l", 0.4066, 0.0626, 0.6945]], "relaxed_in": "r²SCAN", "starting_structure": "a calculated one from the Alexandria database"}, "ground_state": {"method": "r²SCAN", "program": "dft", "energy_above_hull_meV_per_atom": 78, "magnetic_order": "none"}, "notes_on_the_results": {"notes": ["Without the coupling, neither edge is a threefold level that lies clear of the other bands, so no split-off energy is given.", "Spins at the valence edge: the band's two branches lie 1.3 meV apart. The edge is a valley away from the k-points at which time reversal makes them meet, so it has no linear coefficient.", "Spins at the conduction edge: the band's two branches lie 6.6 meV apart. The edge lies 0.025 Å⁻¹ from A, where time reversal makes them meet, and under 1 meV lower than the band there. Near A they part by 2αk, with a linear coefficient α of 0.13 eV Å across [0 0 1] and next to nothing along it. The spins point towards the point or away from it, in a radial pattern, one way where k lies along [0 0 1] and the other way where it lies across that. Their component along any one axis makes up at most 49% of their squared length, with each direction of k weighted by its splitting squared. Rashba's pattern makes up 0% of the spins' squared length, with the same weights."]}, "run_times": {"this_property": ["r²SCAN+SOC single point with band energies (9 atoms, 4×4×4 k-mesh, with a search for the band edges over many further k-points): 23 s on 16 vCPUs (Intel Xeon)."]}}